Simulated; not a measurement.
{"material": "amorphous Si₇₄Y₁₅Ge₁₁ oxide", "nominal_atomic_percent": {"Ge": 3.76, "O": 65.81, "Si": 25.3, "Y": 5.13}, "how_its_cells_were_made": "The learned potential PET-MAD-S 1.6 cooled 6 melts of about 100 atoms (starting temperature 3900 to 4400 K) at 85 to 96 K/ps, with its pressure corrected to DFT's, to 45% of their starting temperature, and then to 300 K in a few ps. VASP, in r²SCAN+rVV10 without spin, then relaxed each glass's atoms and volume at 0 K. Springs kept the hot anions from pairing. So fast a quench leaves more disorder than a real glass has, and the composition may really crystallise or unmix.", "cell": "Number 2 of 6. One cell's values scatter about the glass's.", "atoms_in_the_cell": {"Ge": 4, "O": 66, "Si": 26, "Y": 4}, "structure": {"method": "A learned potential's quench, last relaxed in r²SCAN+rVV10 by our DFT code.", "cubic_cell_side_angstrom": 11.391, "positions_angstrom": {"Ge": [[9.16, 1.48, 2.44], [7.73, 0.41, 0.12], [1.07, 0.69, 8.65], [5.72, 6.11, 5.67]], "O": [[7.52, 7.9, 9.12], [6.1, 1.36, 5.59], [1.34, 3.47, 6.38], [9.6, 3.72, 10.31], [8.31, 8.0, 0.4], [8.42, 0.22, 6.24], [1.73, 1.55, 2.12], [3.46, 3.33, 7.94], [4.56, 7.26, 5.1], [6.94, 1.16, 8.17], [10.17, 6.88, 5.27], [3.14, 3.75, 2.59], [5.01, 6.42, 0.12], [3.43, 2.44, 5.38], [1.89, 6.95, 6.44], [9.19, 9.38, 5.11], [0.77, 4.04, 3.8], [7.78, 0.55, 1.89], [4.0, 7.03, 2.44], [11.29, 8.63, 3.65], [2.81, 9.16, 7.76], [10.0, 8.54, 9.87], [7.01, 6.8, 6.62], [4.36, 1.48, 2.66], [10.49, 5.34, 8.31], [1.37, 10.76, 3.5], [6.55, 10.58, 11.15], [0.49, 10.45, 9.03], [4.52, 5.49, 9.09], [7.94, 5.72, 1.92], [1.11, 9.5, 5.85], [11.38, 5.73, 10.79], [6.0, 3.49, 8.83], [10.71, 0.65, 2.33], [1.31, 5.54, 1.72], [5.14, 4.74, 6.58], [8.49, 4.5, 4.25], [8.96, 1.94, 4.1], [3.34, 7.63, 9.81], [9.29, 0.35, 10.9], [9.34, 2.78, 1.3], [4.62, 9.89, 9.59], [3.51, 2.46, 0.33], [4.66, 1.38, 9.55], [3.98, 11.35, 0.22], [2.55, 8.51, 3.93], [0.5, 1.55, 4.55], [6.1, 5.3, 4.12], [4.65, 8.95, 0.7], [6.77, 3.53, 2.36], [5.18, 8.01, 7.91], [2.55, 5.81, 4.09], [6.42, 7.73, 2.12], [2.04, 0.95, 10.13], [7.26, 9.38, 6.94], [10.44, 3.59, 5.6], [8.07, 2.83, 6.38], [8.91, 7.85, 3.05], [9.71, 9.88, 7.65], [8.85, 6.05, 10.31], [2.62, 5.34, 10.89], [11.18, 1.78, 8.84], [0.9, 3.41, 0.2], [2.14, 1.07, 7.32], [0.29, 8.13, 7.93], [6.97, 1.97, 10.76]], "Si": [[1.96, 4.8, 2.99], [8.68, 7.68, 10.24], [10.8, 9.3, 8.66], [6.14, 1.95, 9.3], [5.02, 7.53, 1.34], [4.76, 4.27, 8.09], [3.97, 8.68, 8.75], [0.49, 3.07, 5.05], [3.19, 2.24, 1.91], [9.89, 8.13, 4.33], [8.95, 3.21, 5.09], [4.97, 10.19, 11.13], [2.67, 2.52, 6.76], [3.84, 6.2, 10.36], [7.97, 7.4, 1.86], [3.52, 1.21, 10.7], [10.18, 5.16, 9.84], [1.6, 8.42, 6.97], [7.33, 4.78, 3.17], [6.77, 8.04, 7.68], [0.74, 0.78, 3.13], [1.19, 4.96, 0.19], [3.41, 7.17, 3.94], [8.66, 10.05, 6.46], [7.32, 1.36, 6.58], [1.22, 9.34, 4.24]], "Y": [[5.16, 2.61, 4.19], [0.07, 5.78, 6.53], [10.85, 1.97, 10.96], [7.89, 3.94, 0.28]]}}, "density": {"method": "The volume that VASP's r²SCAN+rVV10 gave after the learned potential's quench.", "known_error": "It was 4% from the measured density (root mean square) in 45 oxide glasses and dense films.", "g_per_cm3": 2.73}, "thermal_conductivity": {"method": "Calculated by the harmonic theory of Allen and Feldman, in r²SCAN+rVV10 without spin, by our plane-wave PAW DFT code. That relaxed the cell's atoms again at its volume, to 0.003 eV/Å, and found its force constants by perturbation theory, at 500 eV and Γ. They were interpolated to 4×4×4 wavevectors, with the long-ranged forces of the Born charges. A mode's diffusivity sums its couplings to the others by the heat flux, and we gave that sum's delta function a Gaussian's standard deviation of 1.4 meV, which is four spacings of the lower half of the modes. The modes have Bose–Einstein statistics, and the structure is frozen at every temperature. Anharmonicity, the long free paths of sound waves, any electrons' heat and a film's interfaces are left out.", "known_error": "It usually reads low, and it failed its check on films. For about 55 bulk oxide glasses at room temperature, it gave a median 0.8 of the measured value, and 0.65 to 1.1 for eight in ten. About a quarter of those were measured as diffusivities, which we multiplied by our own heat capacities. For 19 oxide and nitride films the median was 0.8 too, but that range was 0.5 to 1.6, and it predicted the changes between one laboratory's films no better than assuming none. In–Zn and In–Ga–Zn oxides read 0.45 to 0.75, and no oxide of Hf or Zr could be checked. Other temperatures are nearly unchecked, and the cold values can be much lower still, as Si₃N₄'s was at 100 K.", "at_300_k_w_per_m_k": 0.82, "along_x_y_and_z_at_300_k_w_per_m_k": [0.84, 0.717, 0.903], "by_temperature_w_per_m_k": {"100 K": 0.441, "150 K": 0.592, "200 K": 0.694, "250 K": 0.766, "300 K": 0.82, "400 K": 0.895, "500 K": 0.942, "600 K": 0.973}}, "dielectric_response": {"method": "Perturbation theory in r²SCAN+rVV10 by our DFT code, on a shifted 2×2×2 mesh, with the ions' part from the harmonic modes at Γ. One soft mode can dominate that part in a cell.", "known_error": "These weren't themselves checked against measurements. In 356 oxide cells both constants were a median 2% above those of a method in VASP, whose static constant erred by about 25% against measured oxides. That one was 1.6 to 1.8 times too high for five of nine films with much La or Zr, and only 0.4 to 0.6 of the four highest measured constants, those of Nb₂O₅, SrTa₂O₆, LaLuO₃ and a bismuth borate.", "electronic_dielectric_constant": 2.38, "static_dielectric_constant": 5.34, "mean_born_charges_e": {"Ge": 3.16, "O": -1.69, "Si": 3.28, "Y": 3.45}}, "run_times": ["r²SCAN+rVV10 relaxation, perturbation theory with a field and Allen–Feldman sums in our DFT code (100 atoms): 553 s on 16 vCPUs (AMD EPYC)."]}